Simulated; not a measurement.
{"formula": "CuAlSe2", "space_group": "I-42d", "property": "Pockels effect", "method": {"name": "r²SCAN perturbation theory for χ⁽²⁾, the Raman tensors, the Born charges and the vibrations at Γ, in a clamped cell at 0 K and at low optical frequency", "program": "The DFT code for χ⁽²⁾, the Raman tensors and the refractive indices, 0.2.0 for the vibrations, the Born charges and the clamped permittivity, and 0.2.0 for the crystal's structure, with our own scripts for combining those by Veithen, Gonze and Ghosez's formula", "known_error": "In our tests on ten bulk crystals with gaps over 1.5 eV in r²SCAN, a main entry was typically 16% from the measured one and 0.6 to 1.3 times it, but three or four times off against films of AlN and GaN, and other entries were rougher."}, "notes": ["r is in Voigt's notation, with x, y and z along a, b and c. Symmetry gives the entries that aren't listed, and all change sign in the inverted crystal.", "Each largest value is over all polarisations of the light and directions of the field. The field's sense, which isn't given, is the one that makes r positive, and its parts' signs follow that.", "A field E changes the refractive index n by −n³rE/2.", "Where copper's 3d shell is filled, it lies too high in r²SCAN, which tends to make the gap far too narrow, so the electrons' response may be several times too large.", "The remaining notes are on the crystal's structure and ground state.", "r²SCAN puts Cu's and Ag's filled d levels too high, so such a compound's gap is typically 0.6 to 1.1 eV too narrow, and can close."], "structure": {"cell": {"a": 5.595, "c": 11.046}, "sites": [["Cu", "4a", 0, 0, 0], ["Al", "4b", 0, 0, 0.5], ["Se", "8d", 0.2526, 0.25, 0.125]], "relaxed_in": "r²SCAN", "starting_structure": "a measured one from the Crystallography Open Database"}, "values": {"largest_r_pm_per_V": 0.82, "largest_n3r_pm_per_V": 15.0, "largest_n3r_over_the_permittivity_along_the_field_pm_per_V": 1.71, "of_the_largest_r": {"light_polarised": "at θ = 51° from z and φ = 45° from x", "field": "at θ = 63° from z and φ = 45° from x", "electrons_part_pm_per_V": 0.18, "ions_part_pm_per_V": 0.64, "clamped_permittivity_along_the_field": 8.83, "vibrations_that_give_most": [{"frequency_cm-1": 188, "part_pm_per_V": 0.23, "kinetic_energy": "63% on Se and 36% on Cu"}, {"frequency_cm-1": 162, "part_pm_per_V": 0.21, "kinetic_energy": "49% on Cu and 44% on Se"}, {"frequency_cm-1": 190, "part_pm_per_V": 0.18, "kinetic_energy": "66% on Se and 32% on Cu"}]}, "r_pm_per_V": {"r41": -0.74, "r63": -0.62}, "electrons_parts_pm_per_V": {"r41": -0.16, "r63": -0.16}, "ions_parts_pm_per_V": {"r41": -0.59, "r63": -0.46}, "refractive_indices_for_light_polarised": {"across c": 2.645, "along c": 2.633}}, "measured": ["Measured: refractive index 2.4969 (at 1500 nm, in the basal plane).", "Measured: refractive index 2.4533 (at 5000 nm, along c).", "Measured: refractive index 2.7797 (at 500 nm, in the basal plane).", "Measured: refractive index 2.7886 (at 500 nm, along c).", "Measured: refractive index 2.6489 (at 600 nm, along c)."], "ground_state": {"method": "r²SCAN", "program": "dft", "energy_above_hull_meV_per_atom": 0, "magnetic_order": "none"}, "notes_on_the_results": {"notes": ["The electrons' response keeps r²SCAN's own gap, which is about 1.5 eV on its k-mesh, though a mesh can miss the band edges. The cell is clamped, as above its acoustic resonances, so the part that a piezoelectric strain adds is left out.", "The product n³r is largest for about the same light and field as r.", "The ratio of n³r to the clamped permittivity along the field is largest for about the same light and field as r.", "The structure was relaxed with older ones. The vibrations and the Born charges have the older ones too."]}, "run_times": {"this_property": ["r²SCAN DFPT Γ-point phonons, permittivity and Born charges with their ground state (8 atoms, 5×5×5 k-mesh, 6×6×6 k-mesh for the field's response in a reduced basis): 4.8 min on 16 vCPUs (Intel Xeon).", "r²SCAN DFPT Raman tensors and χ⁽²⁾ with their ground state (8 atoms, 6×6×6 k-mesh, further k-points of its own for the field's response): 4.3 min on 16 vCPUs (Intel Xeon).", "Together these used 2.4 vCPU-hours."]}}